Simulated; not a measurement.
{"formula": "NiAl2O4", "space_group": "P4_122", "property": "effective masses", "method": {"name": "r²SCAN+U without spin–orbit coupling or phonons, as the bare bands' conductivity masses, averaged over each edge's carriers at 300 K", "program": "The DFT code and BoltzTraP2 26.3.1"}, "notes": ["A carrier's mass is the harmonic mean over directions.", "The distance to the next band is the least at one k-point, among the states within 0.1 eV of the edge.", "The moments are held in their order, which a real crystal may have lost at 300 K. Another order, even of nearly the same energy, can halve or double a heavy mass.", "Values are capped at 50 mₑ. A heavier mass is only rough, and the interpolation's noise can make it far too light.", "These masses can depend strongly on the U, and with the same U two codes differed by a quarter in one of our tests. Real carriers in such a crystal may hop as small polarons, which are left out.", "The remaining notes are on the crystal's structure and ground state.", "In our tests on oxides of divalent Mn or Ni, the gap in r²SCAN with a U was mostly too narrow, by up to 1.8 eV.", "r²SCAN+U can choose the wrong magnetic order, or give one to a crystal that really has none."], "caution": "Some of these results are doubtful; see the notes after them.", "values": {"electron_mass_mₑ": 6.6, "electron_masses_by_direction_mₑ": {"in the ab plane": "over 50", "along c": 2.4}, "electron_density_of_states_mass_mₑ": 8.3, "effective_density_of_conduction_states_at_300_K_per_cm3": 6e+20, "distance_to_the_next_conduction_band_of_its_spin_eV": 0.01, "hole_mass_mₑ": 9.2, "hole_masses_by_direction_mₑ": {"in the ab plane": 14, "along c": 5.5}, "hole_density_of_states_mass_mₑ": 11, "effective_density_of_valence_states_at_300_K_per_cm3": 9.2e+20, "distance_to_the_next_valence_band_of_its_spin_eV": 0.0}, "structure": {"cell": {"a": 5.699, "c": 7.998}, "sites": [["Ni", "4a", 0, 0.247, 0], ["Al", "4b", 0.5, 0.2457, 0], ["Al", "4c", 0.2551, 0.2551, 0.375], ["O", "8d", 0.0103, 0.2671, 0.7428], ["O", "8d", 0.2662, 0.4915, 0.9883]], "relaxed_in": "r²SCAN+U (U = 2.4 eV on Ni)", "starting_structure": "a calculated one from the Open Quantum Materials Database"}, "ground_state": {"method": "r²SCAN+U", "program": "dft", "energy_above_hull_meV_per_atom": 0, "magnetic_order": "antiferromagnetic"}, "notes_on_the_results": {"notes": ["Electrons: 62 mₑ in the ab plane and 2.36 along c, with a harmonic mean of 6.58. Their density-of-states mass, with all bands and valleys, is 8.29 mₑ. At the edge's own wavevector, the next band of its spin lies 0.16 eV higher. Among the states within 0.1 eV of the edge, that vertical distance falls to about 0.01 eV.", "The magnetic cell is twice as large as the crystal's primitive cell. That folds the bands, so the next band can be the same one, brought from another wavevector."], "on_the_method": {"known_error": "We have no test on magnets or on bands as narrow as its electrons' and holes', whose masses depend strongly on the functional and the U, and whose real carriers often hop as small polarons."}}, "run_times": {"this_property": ["r²SCAN+U single point with band energies, 8 runs (56 atoms, 96 k-points, spin-polarised): from 35 s (bands at 1 k-point) to 4.5 min (bands at 160 k-points) on 16 vCPUs (AMD EPYC), summing to 25 min.", "BoltzTraP2, band interpolation and Boltzmann transport (56 atoms, 36 bands, 185 irreducible k-points): 5 s on 4 vCPUs (AMD EPYC).", "Together these used 6.5 vCPU-hours."]}}